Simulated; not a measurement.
{"formula": "NaMgF3", "space_group": "Pnma", "property": "the elastic constants, and the bulk, shear and Young's moduli", "method": {"name": "small strains, starting from the crystal as relaxed in OFR2", "program": "VASP 6.6.1", "run_in": "OFR2", "as_run": ["VASP strained the relaxed crystal, in OFR2."], "in_general": "The cell is strained slightly along each independent direction, its atoms are relaxed, and the elastic constants are read from the stresses, in the ground state's own method and magnetic order. The moduli are Hill's means for a dense polycrystal at 0 K. They say how a perfect crystal gives at first, and nothing of when it yields or breaks. Our DFT code, VASP or ABINIT gives the forces and stresses, and our own scripts fit the constants to them. Outside our DFT code they also relax the atoms, and they correct VASP's stress for its cutoff."}, "notes": ["VASP strained the relaxed crystal, in OFR2."], "caution": "Some of these results are doubtful; see the notes after them.", "structure": {"cell": {"a": 5.466, "b": 7.6, "c": 5.311}, "sites": [["Na", "4c", 0.0518, 0.25, 0.4863], ["Mg", "4a", 0, 0, 0], ["F", "4c", 0.4698, 0.25, 0.5941], ["F", "8d", 0.2042, 0.5492, 0.7014]], "relaxed_in": "OFR2", "starting_structure": "a measured one from the Crystallography Open Database"}, "values": {"bulk_modulus_in_GPa": null, "shear_modulus_in_GPa": null, "Young's_modulus_in_GPa": null}, "notes_on_the_results": {"notes": ["Stiffness: no reliable result. Two cells with opposite strains lie on average 0.22 meV per atom lower than they would if their stress were linear in the strain, so the stresses give no reliable elastic constants. That happens where the atoms are about to shift off their places, and any strain of that kind tips them.", "A linear fit to the stresses all the same gives, in GPa, C₁₁ = 158, C₁₂ = 45.5, C₁₃ = 58.6, C₂₂ = 148, C₂₃ = 42.0, C₃₃ = 126, C₄₄ = 40.8, C₅₅ = 49.5, C₆₆ = 47.7 (atoms relaxed under strains of about 1%, x along a and y in the plane of a and b). Hill's mean of those gives a bulk modulus of 80.0 GPa and a shear modulus of 46.3 GPa. These numbers may be far off, and don't count as results."]}, "run_times": {"this_calculation": ["The learned potential PET-OMat, finite-difference Hessian to precondition DFT's relaxation, 7 runs (20 atoms): 9 to 12 s each on 4 vCPUs (AMD EPYC), summing to 74 s.", "VASP, OFR2 relaxation in a fixed cell for the elastic constants, 7 runs (20 atoms, 90 k-points): from 3.1 min (2 steps) to 10 min (4 steps) on 16 vCPUs, summing to 48 min.", "Together these used 13 vCPU-hours."]}}